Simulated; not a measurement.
{"formula": "Pd8Ga2Te", "space_group": "C2/m", "property": "plasma frequency and Fermi velocity", "method": {"name": "r²SCAN", "program": "The DFT code and BoltzTraP2 26.3.1", "known_error": "In our tests on 28 metals, its plasma frequencies missed the measured ones by 13% in the median and were mostly too high, most of all in the magnets Fe and FeSn, at 1.7 and 2.6 times the measured."}, "notes": ["BoltzTraP2 interpolated the bands from 2691 irreducible k-points. The sums over the Fermi surface are at 300 K, without spin–orbit coupling. The plasma frequency is Drude's, unscreened. All electrons are taken to have one mean free path λ, which isn't calculated. Correlations that make electrons heavier are left out."], "structure": {"cell": {"a": 14.762, "b": 4.05, "c": 6.15, "beta": 109.06}, "sites": [["Pd", "4i", 0.0961, 0, 0.4674], ["Pd", "4i", 0.1718, 0, 0.9466], ["Pd", "4i", 0.306, 0, 0.7108], ["Pd", "4i", 0.4687, 0, 0.252], ["Ga", "4i", 0.3087, 0, 0.3122], ["Te", "2a", 0, 0, 0]], "relaxed_in": "r²SCAN", "starting_structure": "a calculated one from the Alexandria database"}, "values": {"plasma_frequency_eV": 4.49, "rms_fermi_velocity_1e5_m_per_s": 5.32, "resistivity_times_mean_free_path_1e-16_ohm_m2": 13.8, "lowest_plasma_frequency_eV": 3.68, "highest_plasma_frequency_eV": 4.9, "resistivity_times_mean_free_path_along_best_axis_1e-16_ohm_m2": 11.9, "resistivity_times_mean_free_path_along_worst_axis_1e-16_ohm_m2": 18.9}, "ground_state": {"method": "r²SCAN", "program": "dft", "energy_above_hull_meV_per_atom": 16, "magnetic_order": "none"}, "notes_on_the_results": {"notes": ["The plasma frequency is 4.90 eV at 9° from c, 4.78 along b and 3.68 at 9° from the normal to the bc plane, with a root mean square of 4.49. On their own k-mesh, these sums have 0.43 states per eV and atom at the Fermi level.", "The resistivity times λ is 11.9 × 10⁻¹⁶ Ω m² along b, 12.6 at 5° from the normal to the ab plane and 18.9 at 5° from a, with a harmonic mean of 13.8."]}, "run_times": {"this_property": ["r²SCAN single point with band energies, 9 runs (11 atoms, 288 k-points): from 17 s (bands at 128 k-points) to 36 s (bands at 952 k-points) on 16 vCPUs (AMD EPYC), summing to 4.0 min.", "BoltzTraP2, band interpolation and Boltzmann transport, 4 runs (11 atoms): from 4 s (4 bands, 128 irreducible k-points) to 43 s (5 bands, 2,691 irreducible k-points) on 4 vCPUs (AMD EPYC), summing to 60 s.", "Together these used 68 vCPU-minutes."]}}